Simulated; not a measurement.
{"formula": "La2PdPtSb2", "space_group": "P3m1", "property": "electric field gradients and quadrupole couplings", "method": {"name": "r²SCAN+rVV10", "program": "our DFT code", "known_error": "These runs use's own PAW data, which differ from the ground state's."}, "notes": ["The gradients are for atoms at rest. Vzz is the tensor's principal value of largest size. A coupling is the size of eQVzz/h, for the isotope's tabulated quadrupole moment Q (Stone, IAEA, INDC(NDS)-0833, 2021). A site's number counts its element's sites in the structure's order.", "Spin–orbit coupling is left out, which can move the gradients at and beside Pt and Sb. In our tests it moved some heavy elements' by next to nothing, and Bi's in Bi₂Se₃ by over half.", "We haven't compared a gradient at Pt with measurement, so the known error doesn't cover it."], "structure": {"cell": {"a": 4.59, "c": 8.252}, "sites": [["La", "1a", 0, 0, 0], ["La", "1a", 0, 0, 0.499], ["Pd", "1b", "1/3", "2/3", 0.7265], ["Pt", "1c", "2/3", "1/3", 0.2262], ["Sb", "1b", "1/3", "2/3", 0.2596], ["Sb", "1c", "2/3", "1/3", 0.7568]], "relaxed_in": "r²SCAN+rVV10", "starting_structure": "a calculated one from the Open Quantum Materials Database"}, "values": {"sites": {"La1": {"Vzz_1e21_V_per_m2": -0.46, "asymmetry": 0.0, "isotope": "139La", "quadrupole_coupling_size_MHz": 2.28, "highest_NQR_line_MHz": 0.489}, "La2": {"Vzz_1e21_V_per_m2": -0.31, "asymmetry": 0.0, "isotope": "139La", "quadrupole_coupling_size_MHz": 1.53, "highest_NQR_line_MHz": 0.327}, "Pd": {"Vzz_1e21_V_per_m2": 13.5, "asymmetry": 0.0, "isotope": "105Pd", "quadrupole_coupling_size_MHz": 216, "highest_NQR_line_MHz": 64.9}, "Pt": {"Vzz_1e21_V_per_m2": 34.4, "asymmetry": 0.0, "Vzz_axis": "along c"}, "Sb1": {"Vzz_1e21_V_per_m2": -12.9, "asymmetry": 0.0, "isotope": "121Sb", "quadrupole_coupling_size_MHz": 170, "highest_NQR_line_MHz": 51.0}, "Sb2": {"Vzz_1e21_V_per_m2": -6.33, "asymmetry": 0.0, "isotope": "121Sb", "quadrupole_coupling_size_MHz": 83.2, "highest_NQR_line_MHz": 24.9}}}, "ground_state": {"method": "r²SCAN+rVV10", "program": "our DFT code", "energy_above_hull_meV_per_atom": 1, "magnetic_order": "none"}, "notes_on_the_results": {"notes": ["By Löwdin's projections in our DFT code, Pt's d orbitals hold 9.11 electrons, and dxy + dx²−y² − (dxz + dyz)/2 − dz² is −0.12, with z along the axis of Vzz. These counts move charge from anions to cations, so they compare only between sites with like neighbours, and to about 0.03 electron. A positive imbalance makes Vzz more positive, but uneven p orbitals, which aren't counted, often outweigh it.", "The gradient at Pd and Pt is what is left of large parts that cancel. In our repeats of gradients over 0.3 × 10²¹ V/m² that passed our other checks, our DFT code's and VASP's sizes differed by over a quarter at 3 of 36 sites of Pd.", "At La1, La2, Pd, Sb1 and Sb2, a coarser mesh of k-points may change the gradient by up to a quarter, or by 0.04 × 10²¹ V/m² where it is small."]}, "run_times": {"this_property": ["Our DFT code, r²SCAN+rVV10 single point with electric field gradients (6 atoms, 3,087 k-points): 1.7 min on 4 vCPUs (Intel Xeon).", "Our DFT code, r²SCAN+rVV10 single point with electric field gradients on a coarser k-mesh as a check (6 atoms, 1,536 k-points): 66 s on 4 vCPUs (Intel Xeon).", "Our DFT code, r²SCAN+rVV10 single point (6 atoms, 726 k-points): 35 s on 4 vCPUs (AMD EPYC).", "Together these used 14 vCPU-minutes."]}}